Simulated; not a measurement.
{"reaction": "[Ge(HO₂)₂(OH)₄]²⁻ + H₂O₂ ⇌ [Ge(HO₂)₃(OH)₃]²⁻ + H₂O", "what": "Exchange of hydroxide, oxide or water for H₂O₂, to give Ge(IV) with 3 × peroxide, at a net charge of −2", "ligand": {"name": "peroxide", "as_a_neutral_molecule": "H₂O₂", "SMILES_without_its_movable_protons,_and_with_its_donors_numbered": "[O-:1][O-:2]"}, "about": "An equilibrium in water at 25 °C and infinite dilution, of the sort that decides what wet etches, cleans and polishes dissolve and keep in solution. A complex here has one central atom, and is given in its lowest form found, with whatever number of bound waters that has. Ions and ligands are crossed to fill series, so many of these species would really precipitate, polymerise or react further, or form too slowly to be seen, and none of that is considered.", "series": ["Exchange of hydroxide, oxide or water for H₂O₂, to give M(IV) with 3 × peroxide, at a net charge of −2", "Exchange of hydroxide, oxide or water for L, with a charge of 0, to give Ge(IV) with 3 × L, at a net charge of −2", "Exchange of hydroxide, oxide or water for H₂O₂, to give Ge(IV) with n × peroxide, at a net charge of −2", "Exchange of hydroxide, oxide or water for H₂O₂, to give Ge(IV) with 3 × peroxide, at a net charge of q"], "method": {"solvent": "There are two models of the water, both inside a continuum. The fuller one gives each solute 12 explicit outer waters, beyond any that are bound to its centre. The other has no outer waters. The continuum has no hydrogen bonds, and hydrates small or highly charged ions too weakly, so without outer waters a reaction that neutralises charge is often too favourable by many powers of ten.", "structures": "The learned potential OrbMol-v2, with a cheap continuum and corrections from DFT, searched the number of bound waters, the donors, the protons' places, the shape and the conformation. The lowest forms were then relaxed in B3LYP-D4 by PySCF, in C-PCM water with SMD's radii, with def2-SVP on H to F, def2-TZVP on heavier atoms (less the main groups' f functions), and diffuse functions on N, chalcogens and halogens. They were ranked by their free energy in ωB97M-V, the main method, less 8 kJ/mol for each bound water, which is our estimate of its gain from outer waters. The lowest was given outer waters, as were any close second and any likely form with one or two more bound waters, which may last only among outer ones. The lowest of those was then taken, by that method and the potential's vibrations, or by DFT's own where those were in doubt. It's used in every method. The model with no outer waters uses the form from which that cluster was begun, which needn't be its own lowest. Except under its clusters, a species is described below as it is with no outer waters.", "outer_waters": "The learned potential searched about 250 arrangements of the outer waters on that form, and B3LYP-D4 relaxed the whole of the likeliest cluster in which the solute keeps its protons and ligands. Its vibrations are from one-sided differences of DFT's forces, less the potential's estimate of their anharmonic error. A solute X has the chemical potential of X(H₂O)₁₂, less that of (H₂O)₁₂ at a twelfth of the liquid's concentration. One minimum so stands for the liquid's many arrangements. Bound waters may come off as it relaxes, which leaves more than 12 outer ones, and those further ones are subtracted at water's own chemical potential. The solute's conformation isn't searched again among the waters, so it may keep an inner hydrogen bond that they would really open. A free ligand, or an ion with only water's ligands, usually has the mean of two or three independent searches. Any CCSD(T) value with outer waters is ωB97M-V's, plus what CCSD(T) changes in the reaction without them, in which each proton is for this counted as H₃O⁺ less H₂O. There is none if a species has another form among the waters.", "free_energies": "All methods share the terms for nuclear motion: a rigid rotor with B3LYP-D4's unscaled harmonic vibrations, from differences of its forces, with Grimme's free-rotor entropy for modes under about 100 cm⁻¹. Small imaginary wavenumbers, which waters' nearly free turns often give, count as real. The terms include the spin's multiplicity and the symmetry number, which for a complex and its clusters is that of its donors on the nearest ideal polyhedron, halved if it's chiral and its ligand isn't. A linear complex has the whole molecule's, if that is larger. Other forms, conformers and orbital degeneracy aren't counted. Solutes are at 1 mol/L, and water is the pure liquid.", "energies": "Final energies are single points by PySCF, in the def2-TZVPD basis with density fitting, in SMD's continuum of water at 25 °C, with SMD18's radii for Br and I and at least 2 Å for each metal. Elements past Kr have def2's scalar-relativistic core potentials, and there is no other relativity, no spin–orbit coupling and no counterpoise correction. The second continuum is C-PCM, with 1.2 times the van der Waals radii (1.32 Å for H, and at least 2.4 Å for metals) and no surface tensions. The values in a vacuum are on the same structures. There most ions with two or more negative charges don't bind their last electrons, which only the basis holds in. CCSD(T) is a composite estimate of its basis limit in a vacuum, with ωB97M-V's solvation energy added: Hartree–Fock in quadruple zeta, MP2's correlation extrapolated from triple and quadruple zeta (both by PySCF), and Psi4's DLPNO-CCSD(T) less its local MP2 in triple zeta, with its normal cut-offs, but for a tight one on pairs and looser ones on triples. The bases are jun-cc-pV(n+d)Z for H, B to F and Al to Cl, cc-pwCVnZ for the d block, and aug-cc-pwCVnZ less its highest diffuse shell for the heavier p block, with core potentials from Cu on. The d block's outer cores and the heavier p block's d shells are correlated, and other cores are frozen. On 14 small reactions of ours, the local approximation was 0.014 eV (0.6% of their mean size) from canonical CCSD(T) on average, and at most 0.04 eV (3%), and bound every complex a little too weakly.", "water": "With outer waters, a water molecule's chemical potential is the step from (H₂O)₁₂ to (H₂O)₁₃, by the means of about 16 searches of each. Without them, it's that of one molecule in the continuum, at 55.34 mol/L.", "properties": "Charges, spins and Wiberg's bond orders are of ωB97M-V's orbitals in SMD, in intrinsic atomic orbitals that are built on the free atoms' Hartree–Fock orbitals. The frontier levels are that calculation's too, where the lowest empty one is often a diffuse state, and the dipole is about the centre of mass.", "tests": "Of 464 species that were searched again with twice the starts, 13 came out over 14 kJ/mol lower with outer waters, which is 2.5 powers of ten in a constant, and 13 as much higher. The largest fall was 25 kJ/mol. Of 925 searches of outer waters on ions that had several, 1 ended over 25 kJ/mol above their middle one, or the lower of two. Such a stray is left out, but wouldn't be noticed in a complex with a ligand, which nearly always has only one. In 189 reactions with no outer waters, ωB97M-V/def2-QZVPPD was 2.9 kJ/mol from the main method on average (4.2% of their free energies' mean size). In 189 reactions with no outer waters, ωB97M-V by Psi4 was 0.9 kJ/mol from the main method on average (1.3% of their free energies' mean size).", "runs": "The runs below include those on rival forms, whose warnings needn't apply to the forms that are used."}, "results": [{"model": "with 12 outer waters", "equation": "[Ge(HO₂)₂(OH)₄]²⁻ + H₂O₂ ⇌ [Ge(HO₂)₃(OH)₃]²⁻ + H₂O", "known_error": "We found too few measured constants of this sort to check it. As a rough guide, this is the check of our binding constants. Against 553 binding constants that were measured, or follow from measured constants, ωB97M-V's values with 12 outer waters were 2.5 powers of ten off on average (50% of their mean size), with a mean error of +1.8.", "scatter": "Independent searches of one solute's outer waters scatter by about 6 kJ/mol, which here is a standard deviation of about 1.5 in the value.", "log₁₀ K of exchange": {"ωB97M-V": -1.4, "PBE0-D3(BJ)": -0.9, "r²SCAN-D4": -2.0, "CCSD(T)": -1.0}, "agreement": "The 4 methods agree in sign, and span 1.1, or 79% of ωB97M-V's value. They share the structures and the model of the water, whose errors aren't in that spread."}, {"model": "with no outer waters", "equation": "[Ge(HO₂)₂(OH)₄]²⁻ + H₂O₂ ⇌ [Ge(HO₂)₃(OH)₃]²⁻ + H₂O", "known_error": "We found too few measured constants of this sort to check it. As a rough guide, this is the check of our binding constants. Against 553 binding constants that were measured, or follow from measured constants, ωB97M-V's values with no outer waters were 9.3 powers of ten off on average (185% of their mean size), with a mean error of +9.3.", "log₁₀ K of exchange": {"ωB97M-V": 1.1, "PBE0-D3(BJ)": 1.0, "r²SCAN-D4": 1.8, "LC-ωPBE-D3(BJ)": 0.8, "CCSD(T)": 1.4}, "agreement": "The 5 methods agree in sign, and span 1.0, or 91% of ωB97M-V's value. They share the structures and the model of the water, whose errors aren't in that spread.", "in_another_continuum": {"ωB97M-V in C-PCM": 2.4}}], "free_energy's_parts_kJ_per_mol": {"ωB97M-V energy in a vacuum": -51.9, "ωB97M-V SMD solvation": 30.1, "B3LYP-D4 nuclear motion, with spin and symmetry": 15.6, "total with no outer waters": -6.2, "ωB97M-V change to the model with outer waters": 14.1, "total with 12 outer waters": 8.0}, "species": [{"species": "[Ge(HO₂)₂(OH)₄]²⁻", "spin": "singlet", "coordination_number": 6, "shape": "octahedral", "opposite_each_other": ["O of HO₂ and OH", "O of HO₂ and OH", "OH and OH"], "bonds_to_the_centre": [{"donor": "O of HO₂", "B3LYP-D4_lengths_Å": [1.988, 2.012], "ωB97M-V_bond_orders": [0.48, 0.44]}, {"donor": "OH", "B3LYP-D4_lengths_Å": [1.871, 1.875, 1.89, 1.918], "ωB97M-V_bond_orders": [0.6, 0.59, 0.58, 0.54]}], "ωB97M-V_charges_e": {"Ge": 1.63, "HO₂, on average": -0.71, "OH, on average": -0.55}, "the_ligands'_movable_protons_are_on": {"O": 2}, "most_positive_proton": {"on": "O", "ωB97M-V_charge_e": 0.382, "B3LYP-D4_bond_length_Å": 0.969}, "ωB97M-V_levels_eV": {"highest filled": -8.79, "lowest empty": 0.927}, "ωB97M-V_dipole_D": 0.96, "ωB97M-V_SMD_solvation_energy_kJ_per_mol": -879.5, "CCSD_T1_diagnostic": 0.0152, "B3LYP-D4_zero_point_energy_kJ_per_mol": 229.9, "symmetry_number": 2, "searched": {"relaxations by the learned potential": 528, "constitutions ranked by DFT": 51, "forms that DFT began to relax": 14}, "other_forms": [{"form": "[Ge(HO₂)(O₂)(OH)₃]²⁻", "spin": "singlet", "shape": "trigonal bipyramidal", "donors": {"O of HO₂": 1, "O of O₂": 1, "OH": 3}, "the_ligands'_movable_protons_are_on": {"O": 1}, "free_energy_above_it_with_no_outer_waters_kJ_per_mol": {"ωB97M-V": 16.2, "PBE0-D3(BJ)": 10.2, "r²SCAN-D4": 14.2, "LC-ωPBE-D3(BJ)": 9.2}}, {"form": "[GeO(HO₂)₂(OH)₂]²⁻", "spin": "singlet", "shape": "trigonal bipyramidal", "donors": {"O of HO₂": 2, "OH": 2, "O": 1}, "the_ligands'_movable_protons_are_on": {"O": 2}, "free_energy_above_it_with_no_outer_waters_kJ_per_mol": {"ωB97M-V": 23.6, "PBE0-D3(BJ)": 15.7, "r²SCAN-D4": 25.5, "LC-ωPBE-D3(BJ)": 15.8}}], "its_clusters_with_outer_waters": [{"hydrogen_bonds_given_to_the_outer_waters": 3, "hydrogen_bonds_taken_from_them": 11, "ωB97M-V_charge_on_them_e": -0.67, "B3LYP-D4_bonds_to_the_centre_Å": {"O of HO₂": [2.005, 2.012], "OH": [1.857, 1.875, 1.892, 1.908]}, "ωB97M-V_chemical_potential_less_that_with_no_outer_waters_kJ_per_mol": -27.3}]}, {"species": "H₂O₂", "spin": "singlet", "the_ligands'_movable_protons_are_on": {"O": 2}, "most_positive_proton": {"on": "O", "ωB97M-V_charge_e": 0.427, "B3LYP-D4_bond_length_Å": 0.975}, "ωB97M-V_most_negative_donor's_charge_e": -0.43, "ωB97M-V_levels_eV": {"highest filled": -11.226, "lowest empty": 1.436}, "ωB97M-V_dipole_D": 2.77, "ωB97M-V_SMD_solvation_energy_kJ_per_mol": -37.8, "CCSD_T1_diagnostic": 0.012, "B3LYP-D4_zero_point_energy_kJ_per_mol": 68.7, "symmetry_number": 2, "searched": {"relaxations by the learned potential": 88, "constitutions ranked by DFT": 1, "forms that DFT began to relax": 1}, "its_clusters_with_outer_waters": [{"hydrogen_bonds_given_to_the_outer_waters": 2, "hydrogen_bonds_taken_from_them": 3, "ωB97M-V_charge_on_them_e": 0.06, "ωB97M-V_chemical_potential_less_that_with_no_outer_waters_kJ_per_mol": 17.4}, {"hydrogen_bonds_given_to_the_outer_waters": 2, "hydrogen_bonds_taken_from_them": 3, "ωB97M-V_charge_on_them_e": 0.05, "ωB97M-V_chemical_potential_less_that_with_no_outer_waters_kJ_per_mol": 14.0}, {"hydrogen_bonds_given_to_the_outer_waters": 2, "hydrogen_bonds_taken_from_them": 3, "ωB97M-V_charge_on_them_e": 0.04, "ωB97M-V_chemical_potential_less_that_with_no_outer_waters_kJ_per_mol": 11.1}]}, {"species": "[Ge(HO₂)₃(OH)₃]²⁻", "spin": "singlet", "coordination_number": 6, "shape": "octahedral", "opposite_each_other": ["O of HO₂ and O of HO₂", "O of HO₂ and OH", "OH and OH"], "bonds_to_the_centre": [{"donor": "O of HO₂", "B3LYP-D4_lengths_Å": [1.926, 1.963, 1.979], "ωB97M-V_bond_orders": [0.53, 0.5, 0.47]}, {"donor": "OH", "B3LYP-D4_lengths_Å": [1.876, 1.896, 1.897], "ωB97M-V_bond_orders": [0.6, 0.56, 0.57]}], "ωB97M-V_charges_e": {"Ge": 1.62, "HO₂, on average": -0.68, "OH, on average": -0.53}, "the_ligands'_movable_protons_are_on": {"O": 3}, "most_positive_proton": {"on": "O", "ωB97M-V_charge_e": 0.387, "B3LYP-D4_bond_length_Å": 0.969}, "ωB97M-V_levels_eV": {"highest filled": -8.914, "lowest empty": 0.962}, "ωB97M-V_dipole_D": 4.3, "ωB97M-V_SMD_solvation_energy_kJ_per_mol": -856.4, "CCSD_T1_diagnostic": 0.0152, "B3LYP-D4_zero_point_energy_kJ_per_mol": 241.7, "symmetry_number": 2, "searched": {"relaxations by the learned potential": 660, "constitutions ranked by DFT": 50, "forms that DFT began to relax": 16}, "B3LYP-D4_harmonic_wavenumbers_cm⁻¹": "41 74 94 131 154 178 212 228 262 273 280 290 295 304 329 366 389 408 450 460 512 523 534 563 647 686 693 861 869 908 919 923 927 1416 1466 1470 3264 3285 3368 3766 3794 3804", "B3LYP-D4_atoms_Å": "Ge 0.000 0.000 0.000; O 1.670 -2.234 -0.486; O 0.533 -1.543 -1.090; O 2.633 0.961 -0.612; O 1.918 0.225 0.430; O -2.532 -1.172 0.445; O -1.828 -0.318 -0.513; O -0.140 -1.122 1.523; O 0.204 1.026 -1.581; O -0.506 1.492 1.020; H 2.156 -1.468 -0.088; H 1.884 1.181 -1.230; H -1.801 -1.382 1.086; H 0.317 -1.958 1.337; H -0.194 1.896 -1.425; H 0.276 1.822 1.486", "its_clusters_with_outer_waters": [{"hydrogen_bonds_given_to_the_outer_waters": 3, "hydrogen_bonds_taken_from_them": 10, "ωB97M-V_charge_on_them_e": -0.59, "B3LYP-D4_bonds_to_the_centre_Å": {"O of HO₂": [1.948, 1.948, 1.951], "OH": [1.886, 1.891, 1.898]}, "ωB97M-V_chemical_potential_less_that_with_no_outer_waters_kJ_per_mol": -8.1}], "the_first_cluster's_B3LYP-D4_atoms_Å": "Ge 0.000 0.000 0.000; O 0.781 -2.699 0.474; O 0.408 -1.807 -0.601; O 2.819 0.344 -0.032; O 1.720 0.155 0.903; O -2.670 -0.930 -0.046; O -1.753 -0.134 -0.847; O -0.705 -0.703 1.608; O 0.759 0.553 -1.635; O -0.466 1.774 0.488; H 1.770 -2.631 0.457; H 2.325 0.528 -0.877; H -2.146 -1.023 0.803; H -0.277 -1.570 1.735; H 0.509 1.481 -1.815; H 0.196 2.123 1.109; O 0.866 -2.990 -2.990; H 0.664 -2.622 -2.093; H 0.731 -2.202 -3.565; O -4.627 0.861 0.715; H -5.228 0.394 1.315; H -3.980 0.176 0.421; O 4.230 -5.959 -2.462; H 3.995 -4.996 -2.494; H 5.096 -6.014 -2.891; O 3.457 -2.284 0.062; H 3.362 -1.299 0.004; H 4.129 -2.449 0.740; O -0.361 3.249 -1.754; H 0.304 3.944 -1.645; H -0.453 2.836 -0.854; O -2.662 2.469 1.935; H -1.905 2.218 1.346; H -3.414 1.937 1.591; O 3.556 -3.308 -2.529; H 2.598 -3.210 -2.763; H 3.609 -2.957 -1.613; O 1.476 2.078 2.858; H 0.642 1.755 3.264; H 1.707 1.373 2.208; O 0.344 -0.497 -4.136; H -0.632 -0.594 -4.075; H 0.569 -0.116 -3.251; O -1.020 0.984 3.723; H -1.677 1.573 3.294; H -0.878 0.297 3.025; O -2.875 -3.164 -1.765; H -2.745 -2.587 -2.542; H -2.809 -2.520 -1.029; O -2.311 -0.853 -3.388; H -2.116 -0.535 -2.465; H -3.048 -0.306 -3.699"}], "run_times": ["a search by a learned potential (OrbMol-v2, with a cheap continuum), with single points by B3LYP-D4 in C-PCM water in PySCF, 3 runs (3 to 15 atoms): 18 to 216 s each on 8 vCPUs (AMD EPYC, Intel Xeon).", "relaxation of the likeliest forms by B3LYP-D4 in C-PCM water, in PySCF, 6 runs (15 to 16 atoms): 107 to 974 s each on 8 vCPUs (AMD EPYC, Intel Xeon).", "a search by a learned potential (OrbMol-v2, with a cheap continuum), with single points and forces by B3LYP-D4 in C-PCM water in PySCF, 2 runs (15 atoms): 252 to 406 s each on 8 vCPUs (AMD EPYC, Intel Xeon).", "relaxation of the likeliest forms by B3LYP-D4 in C-PCM water, in PySCF, 2 runs (3 to 4 atoms): 17 to 22 s each on 4 vCPUs (AMD EPYC).", "vibrations by B3LYP-D4 in C-PCM water, in PySCF, 2 runs (3 to 4 atoms): 5 to 9 s each on 4 vCPUs (AMD EPYC).", "def2-TZVPD single points in PySCF, in four functionals in SMD water, and in ωB97M-V also in C-PCM and a vacuum, 12 runs (3 to 16 atoms): 11 to 378 s each on 4 vCPUs (AMD EPYC, Intel Xeon).", "vibrations by B3LYP-D4 in C-PCM water, in PySCF, 4 runs (12 to 16 atoms): 128 to 302 s each on 16 vCPUs (AMD EPYC, Intel Xeon).", "a search of outer waters by a learned potential (OrbMol-v2, with a cheap continuum), 5 runs (40 to 52 atoms): 629 to 898 s each on 32 vCPUs (AMD EPYC, Intel Xeon).", "relaxation with outer waters by B3LYP-D4 in C-PCM water, in PySCF, 5 runs (40 to 52 atoms): 251 to 1,163 s each on 16 vCPUs (AMD EPYC, Intel Xeon).", "vibrations with outer waters by B3LYP-D4 in C-PCM water, in PySCF, 7 runs (40 to 52 atoms): 796 to 3,013 s each on 32 vCPUs (AMD EPYC, Intel Xeon).", "def2-TZVPD single points in PySCF, in three functionals in SMD water (51 atoms): 1,189 s on 16 vCPUs (Intel Xeon).", "def2-TZVPD single points in PySCF, in three functionals in SMD water, 3 runs (40 atoms): 822 to 1,223 s each on 8 vCPUs (AMD EPYC).", "a search by a learned potential (OrbMol-v2, with a cheap continuum), with single points by B3LYP-D4 in C-PCM water in PySCF (19 atoms): 167 s on 16 vCPUs (AMD EPYC).", "a search by a learned potential (OrbMol-v2, with a cheap continuum), with single points and forces by B3LYP-D4 in C-PCM water in PySCF, 2 runs (16 atoms): 234 to 272 s each on 16 vCPUs (AMD EPYC).", "def2-TZVPD single points in PySCF, in three functionals in SMD water (52 atoms): 663 s on 32 vCPUs (AMD EPYC)."]}